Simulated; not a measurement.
{"compound": "Ru(C10H14)(acac)2", "formula": "C20H28O4Ru", "g_per_mol": 433.5, "ligands_with_charges_guessed_from_their_bond_lengths": {"C10H14": "CC1=CCC2C=CCC1C2, bound by 4 C", "acac": "CC(=O)C=C(C)[O-], bound by 2 O"}, "crystal": "The start is a measured structure (at 200 K, Hiroi et al., 2013, doi:10.1021/ol400963d; COD 1512070). As it's used here, it's in P2_1/c and is made of molecules, with 4 C20H28O4Ru in a primitive cell.", "method": "Plane-wave PAW DFT in VASP 6.6.1, at 520 eV, without spin–orbit coupling. rev-vdW-DF2 relaxed the crystal, with its cell and in its starting symmetry unless a mode at Γ proved clearly unstable, and the free molecule. r²SCAN-D4, r²SCAN+rVV10 and, in all but the dearest crystals, PBE0-D4 are single points on those structures. The compound is taken to stay this crystal and to evaporate whole: melting, other crystal forms, the loss of a ligand and decomposition weren't calculated, so a value doesn't show that it can be sublimed. Each molecule is in a cube that keeps it over 9 Å from its images, with a dipole correction. The crystal's k-mesh is 2×1×1 for its energies, in a primitive cell of 7.7×14.9×16.1 Å, and repeats over at least 10.5 Å for its relaxation. PBE0's exact exchange is cut off at 7 Å in both phases. No larger or smaller molecule was tried in the vapour. Its vibrations weren't calculated, so it has no vapour pressure, and the crystal's stability is untested.", "known_errors": ["In a check against measurements, rev-vdW-DF2 met our marks for enthalpies and temperatures, but missed our mark for changes between like compounds. They're mostly halides, carbonyls, cyclopentadienyls and β-diketonates, with no amide or alkoxide. Some vibrations, single points and gases' shapes were redone after its first scores.", "On 69 measured crystals the enthalpy's mean error was 13% in rev-vdW-DF2, 13% in r²SCAN-D4, 19% in r²SCAN+rVV10 and 11% in PBE0-D4, with biases of +8%, +3%, +17% and +3%. Part of that is the measurements', as two of one compound differ by 13% on average, in the 39 that have several. In rev-vdW-DF2 the change between 92 like pairs was off by 14 kJ/mol (81% of its mean size), with the right sign in 40 of the 53 changes of 10 kJ/mol or more.", "On 29, the kelvins at which a measured pressure is reached were off by 8%, 12%, 8% and 12%, in that order of methods, and the pressures by a mean 1.0, 1.6, 1.0 and 1.7 powers of ten. For the 16 metal-organics, hypothetical packings included, log10 of the calculated pressure over the measured one averaged +1.2, +1.9, +0.1 and +2.4, and 9 M(acac)3's entropies of sublimation were 12 to 20% too high, which r²SCAN+rVV10's high enthalpies offset.", "Hypothetical packings were off by 24% in 25 enthalpies and 15% in 6 temperatures, in rev-vdW-DF2. The worst temperature, ZrBr4's, was off by -44%.", "A second DFT program, our DFT code, repeated 44 early crystals' static energies on the same structures. It differed by a mean 1.5% in r²SCAN+rVV10, but was always lower in rev-vdW-DF2: by 4 to 7% for compounds with carbon, and by up to 18% for halides.", "In small crystals, 680 eV (six tested) or finer grids (five) moved the static energies by 0.6% at most. Another 3 Å on the least vacuum and the mesh's least repeat (eleven) moved them by up to 0.3%, or 2% in SbI3. A larger cell for the vibrations moved six crystals' entropies by up to 1.6%, and their lowest optical modes by up to 7%, but in 39 whose first cell had forces of over 0.04 eV/Å it moved the entropy by up to 6%, and in 17 of those a low mode by 10 to 58%. ", "For a random 30 early molecules of over 35 atoms, a longer search of the gas's shapes, from another seed, gained at most 0.6 kJ/mol (0.3% of the static energy). "], "spin": {"net_unpaired_electrons": "0", "about": "No other spin of the crystal's own molecule was calculated."}, "sublimation": [{"change": "Ru(C10H14)(acac)2, crystal → Ru(C10H14)(acac)2, gas", "static_energy_kJ_per_mol": {"rev-vdW-DF2": 132.3, "r²SCAN-D4": 119.0, "r²SCAN+rVV10": 138.8, "PBE0-D4": 113.3, "range": "25.5 kJ/mol, 20% of their mean size"}, "enthalpy_at_298_K_kJ_per_mol_guessed_as_2RT_less": {"rev-vdW-DF2": 127.4, "r²SCAN-D4": 114.0, "r²SCAN+rVV10": 133.9, "PBE0-D4": 108.3, "range": "25.6 kJ/mol, 21% of their mean size"}}], "parts_of_the_first_static_energy_kJ_per_mol": {"parting_the_rigid_molecules_in_rev-vdW-DF2": 136.6, "their_relaxing_in_the_gas_in_rev-vdW-DF2": -4.2, "the_D4_term_of_r²SCAN-D4": 83.5, "the_D4_term_of_PBE0-D4": 132.6}, "in_rev-vdW-DF2": {"mean_bonds_Å": {"measured": {"Ru–O": 2.073, "Ru–C": 2.21}, "relaxed_crystal": {"Ru–O": 2.078, "Ru–C": 2.203}, "gas": {"Ru–O": 2.077, "Ru–C": 2.201}}, "crystal": {"density_g_per_cm3": 1.559, "short_contacts_between_molecules_Å": {"H···H": 2.03, "C···H": 2.63, "O···H": 2.46}, "space_group": "P2_1/c", "hall_symbol": "-P 2ybc", "cell_Å_and_degrees": [7.721, 14.884, 17.58, 90.0, 113.954, 90.0], "fractional_sites": "Ru 0.8236 0.2754 0.3228; O 0.6717 0.1681 0.2523; O 0.0682 0.2192 0.3200; O 0.5447 0.3178 0.2882; O 0.8160 0.3289 0.2125; C 0.9192 0.0981 0.2253; C 0.5004 0.3874 0.1581; C 0.7308 0.1087 0.2155; C 0.0733 0.1508 0.2762; C 0.4413 0.3566 0.2192; C 0.6797 0.3729 0.1575; C 0.5795 0.0465 0.1589; C 0.2695 0.1267 0.2842; C 0.2362 0.3673 0.2050; C 0.7230 0.4112 0.0877; C 0.0246 0.1199 0.4504; C 0.0224 0.3512 0.5451; C 0.1976 0.3308 0.4562; C 0.6910 0.3111 0.4593; C 0.8396 0.3852 0.4750; C 0.1090 0.2804 0.5077; C 0.0374 0.3767 0.3865; C 0.8696 0.4005 0.3948; C 0.7612 0.2307 0.4276; C 0.9561 0.2148 0.4506; H 0.9492 0.0442 0.1904; H 0.3957 0.4233 0.1053; H 0.4613 0.0870 0.1156; H 0.5228 0.0057 0.1960; H 0.6320 0.0013 0.1235; H 0.3545 0.1039 0.3485; H 0.3430 0.1857 0.2737; H 0.2674 0.0725 0.2414; H 0.1499 0.3144 0.1625; H 0.1790 0.4326 0.1764; H 0.2187 0.3595 0.2636; H 0.7962 0.3608 0.0657; H 0.8197 0.4690 0.1115; H 0.5942 0.4338 0.0351; H 0.9197 0.0794 0.4004; H 0.0492 0.0873 0.5105; H 0.1599 0.1184 0.4433; H 0.9882 0.3233 0.5956; H 0.1249 0.4063 0.5723; H 0.3031 0.3805 0.4952; H 0.2724 0.2850 0.4307; H 0.6750 0.2948 0.5178; H 0.5509 0.3317 0.4133; H 0.7923 0.4486 0.4933; H 0.2195 0.2411 0.5571; H 0.0700 0.4093 0.3380; H 0.7760 0.4502 0.3516; H 0.6650 0.1729 0.4059"}, "gas": {"Ru(C10H14)(acac)2": {"search": "The learned potential OrbMol-v2 relaxed 16 shaken starts, with any groups turned, and no other isomer tried. DFT relaxed the shape that it has in the crystal's start, and the potential's lowest. They ended within 0.3 kJ/mol.", "ligand_atoms_at_bonding_distance": "Ru has 4 C and 4 O", "dipole_D": 1.68, "structure_Å": "Ru -0.126 0.030 0.096; O 0.554 -0.506 -1.785; O 1.372 -1.157 0.918; O -1.129 1.404 -1.108; O 1.468 1.349 0.181; C 2.558 -1.621 -1.126; C 0.652 3.009 -1.329; C 1.651 -1.103 -2.066; C 2.375 -1.622 0.264; C -0.611 2.467 -1.609; C 1.603 2.451 -0.457; C 1.934 -1.243 -3.541; C 3.429 -2.246 1.147; C -1.513 3.168 -2.596; C 2.913 3.160 -0.220; C -0.656 -3.076 0.224; C -2.967 -0.884 2.354; C -0.568 -0.981 2.893; C -3.133 -0.090 0.035; C -2.870 0.367 1.474; C -1.689 -1.701 2.131; C -0.397 0.368 2.239; C -1.463 0.980 1.556; C -1.997 -1.013 -0.336; C -1.322 -1.785 0.632; H 3.468 -2.083 -1.508; H 0.915 3.941 -1.828; H 1.890 -0.251 -4.017; H 1.151 -1.860 -4.008; H 2.913 -1.699 -3.736; H 2.977 -3.047 1.752; H 3.809 -1.486 1.848; H 4.266 -2.658 0.570; H -1.701 2.498 -3.450; H -1.080 4.107 -2.963; H -2.487 3.374 -2.126; H 3.744 2.483 -0.473; H 3.010 3.405 0.849; H 3.001 4.081 -0.810; H -0.276 -3.032 -0.808; H -1.394 -3.898 0.281; H 0.177 -3.338 0.893; H -3.870 -1.456 2.080; H -3.052 -0.625 3.423; H -0.840 -0.873 3.961; H 0.378 -1.539 2.851; H -4.104 -0.619 -0.030; H -3.172 0.758 -0.662; H -3.611 1.124 1.783; H -1.812 -2.729 2.515; H 0.447 0.984 2.566; H -1.404 2.054 1.352; H -1.948 -1.347 -1.380"}}}, "run_times": ["r²SCAN single point on a molecule, to choose its spin, in VASP (53 atoms): 91 s on 16 vCPUs (AMD EPYC).", "rev-vdW-DF2 relaxation of a crystal and its cell in VASP (212 atoms): 2,353 s on 32 vCPUs (AMD EPYC).", "single points on a crystal, up to r²SCAN+rVV10, in VASP (212 atoms): 532 s on 32 vCPUs (AMD EPYC).", "single points on a crystal, up to PBE0, in VASP (212 atoms): 3,129 s on 32 vCPUs (AMD EPYC).", "rev-vdW-DF2 single point on a molecule in its crystal's shape, in VASP (53 atoms): 209 s on 16 vCPUs (AMD EPYC).", "a search of a molecule's shapes, with the learned potential OrbMol-v2 (53 atoms): 101 s on 8 vCPUs (Intel Xeon).", "rev-vdW-DF2 relaxation of a molecule in VASP, 2 runs (53 atoms): 1,966 to 2,148 s each on 16 vCPUs (AMD EPYC, Intel Xeon).", "single points on a molecule, up to r²SCAN+rVV10, in VASP (53 atoms): 509 s on 16 vCPUs (Intel Xeon).", "single points on a molecule, up to PBE0, in VASP (53 atoms): 907 s on 16 vCPUs (AMD EPYC)."]}